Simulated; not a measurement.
{"formula": "Ni0.5Mn0.5TiO3", "space_group": "R-3", "property": "random alloy", "of": {"alloy": "Ni1-xMnxTiO3", "x": 0.5}, "method": {"name": "r²SCAN+U (U = 1.7 eV on Mn, 2.4 eV on Ni and 1.4 eV on Ti) on a special quasirandom cell of 80 atoms, at 0 K and without the entropy of mixing; the gap is HSE06's without spin–orbit coupling, from that cell's highest filled level to its lowest empty one", "program": "The DFT code, and icet 4.0 for the arrangement", "known_error": "In our tests on 44 magnetic insulators of 3d metals, HSE06 missed the measured gap, mostly an edge of absorption, by 0.7 eV on average, and was usually too wide."}, "notes": ["The gap is that of one small arrangement, whose outermost levels may lie on a few atoms, so it can differ in a larger cell.", "r²SCAN+U can choose the wrong magnetic order for an end member, or give one to a crystal that really has none.", "The distances are means over each shared site's 6 nearest atoms.", "The formation energy is relative to Mn's fitted energy, Ni's fitted energy, Ti's fitted energy and O₂'s fitted energy."], "structure": {"cell": {"a": 5.095, "c": 14.028}, "sites": [[{"Ni": 0.5, "Mn": 0.5}, "6c", 0, 0, 0.1453], ["Ti", "6c", 0, 0, 0.3545], ["O", "18f", 0.0225, 0.7062, 0.2546]], "relaxed_in": "r²SCAN+U", "starting_structure": "one between the relaxed NiTiO3 and MnTiO3, both begun in the structure of NiTiO3, which is a measured one from the Crystallography Open Database"}, "values": {"band_gap_eV": 3.2, "mixing_energy_meV_per_atom": 6.4, "interaction_parameter_eV_per_shared_site": 0.128, "formation_energy_eV_per_atom": -2.655, "net_spin_moment_μB_per_atom": 0.0, "mean_sizes_of_spin_moments_in_atomic_spheres_μB": {"Mn": 4.12, "Ni": 1.7}, "density_g_per_cm3": 4.82, "volume_Å3_per_atom": 10.51, "volume_above_vegards_law_percent": 0.0, "mean_nearest_neighbour_distances_Å": {"Ni–O": 2.1, "Mn–O": 2.17}}, "ground_state": {"method": "r²SCAN+U", "program": "dft", "energy_above_hull_meV_per_atom": 6}, "notes_on_the_results": {"notes": ["The cell's spins were started in the antiferromagnetic order that was found for MnTiO3. No other start was tried, so a lower state may exist, and a real alloy's spins may be disordered. The mixing energy is taken from each end member's own lowest state, which for NiTiO3 is antiferromagnetic.", "The structure is the supercell's average, in NiTiO3's symmetry, and the atoms lie up to 0.06 Å from its sites. A learned potential took the relaxation's first steps, and DFT finished it.", "Another structure of this formula, one from the Materials Project in space group R3, lies 2 meV per atom below the crystal, which counts as a tie, and has nearly the same volume."]}, "run_times": {"this_property": ["r²SCAN+U single point, 17 runs: from 5 s (10 atoms, 98 k-points, spin-polarised) to 27 s (10 atoms, 7×7×7 k-mesh, spin-polarised) on 4 vCPUs, summing to 2.8 min.", "r²SCAN+U single point, 13 runs (spin-polarised): from 6 s (20 atoms, 64 k-points, light settings) to 4.7 min (80 atoms, 48 k-points) on 16 vCPUs, summing to 8.2 min.", "r²SCAN+U relaxation (10 atoms, 98 k-points, spin-polarised, 7 steps): 17 s on 4 vCPUs (Intel Xeon Platinum 8488C).", "r²SCAN+U relaxation, 3 runs (spin-polarised): from 7 s (10 atoms, 98 k-points, 5 steps) to 2.2 min (80 atoms, 12 k-points, 5 steps) on 16 vCPUs (AMD EPYC), summing to 2.5 min.", "r²SCAN+U single point with band energies, 7 runs (spin-polarised): from 12 s (20 atoms, 256 k-points, bands at 46 k-points) to 2.7 min (40 atoms, 96 k-points, bands at 70 k-points) on 16 vCPUs (AMD EPYC), summing to 8.2 min.", "r²SCAN+U single point with band energies, 2 runs (20 atoms, 256 k-points, spin-polarised): 3 s (bands at 31 k-points) and 3 s (bands at 30 k-points) on one H100 GPU.", "The learned potential PET-OMat, first guess at the structure, which DFT may not use (10 atoms): 14 s on 4 vCPUs (AMD EPYC).", "The learned potential PET-OMat, relaxations of the shaken end members, with the choice of their supercell (80 atoms): 32 s on 4 vCPUs (AMD EPYC).", "icet and the learned potential PET-OMat, search for a special quasirandom structure, and its relaxation to start DFT from (80 atoms): 32 s on 4 vCPUs (AMD EPYC).", "HSE06 single point with band energies (40 atoms, 16 k-points, bands at 5 k-points, spin-polarised): 5.3 min on 16 vCPUs (AMD EPYC).", "Together these used 6.7 vCPU-hours and 6 s of an H100.", "Its runs, timed or not, include those on its pure end members."]}}